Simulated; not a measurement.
{"formula": "Mn5VO8", "space_group": "C2/m", "property": "relaxed structure and formation energy", "method": {"name": "r²SCAN+U (U = 1.7 eV on Mn and 1 eV on V)", "program": "dft", "known_error": "On oxides and halides with a U in our tests, it missed measured formation enthalpies by 0.03 eV per atom and volumes by 1% on average. Its competing phases and elements may have used any of our builds. Put on one zero, their energies agreed within 0.13 meV per atom in nine of ten, but about one magnetic run in fifty ended in another state."}, "notes": ["The hull is built from a list of measured and predicted phases of these elements, in the same method. Most of those were relaxed by a learned potential and then loosely by DFT, which in a few left the potential's cell as it was.", "The energies of the metals with a U, and of O₂, F₂ and Cl₂, each have a shift that is fitted to measured formation enthalpies.", "A label such as Mn1 counts that element's sites, in the structure's order.", "The formation energy is relative to Mn's fitted energy, V's fitted energy and O₂'s fitted energy.", "Our list of phases has no other structure of this formula, so none was compared.", "In our tests on oxides of divalent Mn or Ni, the gap in r²SCAN with a U was mostly too narrow, by up to 1.8 eV.", "r²SCAN+U can choose the wrong magnetic order, or give one to a crystal that really has none."], "caution": "Some of these results are doubtful; see the notes after them.", "structure": {"cell": {"a": 19.6, "b": 6.223, "c": 5.392, "beta": 99.6}, "sites": [["Mn", "2a", 0, 0, 0], ["Mn", "2b", 0, 0.5, 0], ["Mn", "4h", 0, 0.2482, 0.5], ["Mn", "4i", 0.367, 0, 0.2396], ["Mn", "8j", 0.1322, 0.2453, 0.2567], ["V", "4i", 0.2137, 0, 0.8043], ["O", "4i", 0.0551, 0, 0.3227], ["O", "4i", 0.1843, 0, 0.086], ["O", "4i", 0.3055, 0, 0.865], ["O", "4i", 0.4294, 0, 0.6044], ["O", "8j", 0.0571, 0.2761, 0.8953], ["O", "8j", 0.1843, 0.2239, 0.6369]], "relaxed_in": "r²SCAN+U (U = 1.7 eV on Mn and 1 eV on V)", "before_relaxation": {"source": "a calculated one from the Materials Project", "space_group": "C2/m", "cell": {"a": 19.468, "b": 6.187, "c": 5.404, "beta": 99.96}, "sites": [["Mn", "2a", 0, 0, 0], ["Mn", "2b", 0, 0.5, 0], ["Mn", "4h", 0, 0.2476, 0.5], ["Mn", "4i", 0.3666, 0, 0.24], ["Mn", "8j", 0.1334, 0.2437, 0.2571], ["V", "4i", 0.2135, 0, 0.8041], ["O", "4i", 0.0556, 0, 0.3265], ["O", "4i", 0.1837, 0, 0.0896], ["O", "4i", 0.307, 0, 0.8675], ["O", "4i", 0.4301, 0, 0.6053], ["O", "8j", 0.058, 0.2775, 0.8959], ["O", "8j", 0.1833, 0.2287, 0.6335]]}}, "values": {"formation_energy_eV_per_atom": -2.155, "energy_above_hull_meV_per_atom": 0, "band_gap_eV": 1.32, "gap_is_direct": false, "least_direct_gap_eV": 1.41, "density_g_per_cm3": 4.65, "volume_Å3_per_atom": 11.58, "magnetic_order": "ferrimagnetic", "kind_of_order_is_decided_in_this_method": true, "net_moment_μB_per_formula_unit": 4.0, "dimensions_of_bonding": 3, "is_polar": false, "nearest_neighbours_Å": {"V–O": 1.71, "Mn–O": 1.89}, "neighbours": {"Mn1": "6 O (2 at 1.89 and 4 at 2.18 Å, the nearest two 180° apart) [MnO₆ octahedron, uneven bonds, angles 76 to 104°]", "Mn2": "6 O (4 at 1.93 and 2 at 2.34 Å) [MnO₆ octahedron, uneven bonds]", "Mn3": "6 O (2 at 2.19, 2 at 2.22 and 2 at 2.24 Å) [MnO₆ octahedron, angles 81 to 105°]", "Mn4 and Mn5": "6 O at 2.13 to 2.25 Å [MnO₆ octahedron, angles 77 to 106°]", "V": "4 O (3 at 1.71 and 1 at 1.77 Å) [VO₄ tetrahedron]", "O1": "5 Mn (1 at 1.89, 2 at 2.19 and 2 at 2.22 Å)", "O2 and O6": "1 V at 1.71 Å and 2 Mn at 2.13 to 2.15 Å", "O3": "1 V at 1.77 Å and 3 Mn at 2.17 Å", "O4": "6 Mn at 2.14 to 2.34 Å", "O5": "5 Mn (1 at 1.93 and 4 at 2.18 to 2.25 Å)"}, "shortest_distances_of_other_pairs_Å": {"Mn–Mn": 3.05, "Mn–V": 3.47, "V–V": 3.89}, "lowest_mixture_of_other_formulas": [{"formula": "Mn3O4", "space_group": "I4_1/amd", "share_of_atoms": 0.75, "formation_energy_eV_per_atom": -2.061}, {"formula": "MnV2O4", "space_group": "I4_1/a", "share_of_atoms": 0.25, "formation_energy_eV_per_atom": -2.418, "structure_is_from": "the Materials Project"}], "energy_above_that_mixture_meV_per_atom": -4}, "notes_on_the_results": {"notes": ["A learned potential took the relaxation's first steps, and DFT finished it. Its relaxation looked for no distortion of lower symmetry, except any that an order of spins or orbitals brings. A separate calculation of its harmonic phonons, in the same method, gave an imaginary mode. That may mean that the crystal would distort at 0 K, but in a metal or a magnet it can also be only an error of that calculation. These values are for the structure as given.", "Through its 6 O, each Mn shares edges with 7 to 12 Mn, and corners with 2 to 6 Mn (Mn–O–Mn 162 to 179°) and 0 to 3 V. Through its 4 O, V shares corners with 9 Mn.", "The relaxed crystal is itself among the listed phases, one from the Materials Project, and the Materials Project or the COD lists a sample in its space group.", "In rougher runs, whose k-points may differ, another magnetic order lies only 1.9 meV per Mn above the one that is given, and has a gap in r²SCAN+U that is about 0.6 eV narrower.", "Occupations of the d shells' natural orbitals, out of 1 for each spin, with U = 1.7 eV on Mn and 1 eV on V: Mn1, majority 1.00 × 3, 0.99, 0.47 and minority 0.25, 0.15, 0.08 × 2, 0.04; Mn2, majority 1.00 × 2, 0.99, 0.98, 0.48 and minority 0.27, 0.15, 0.09, 0.07 × 2; Mn3, majority 1.00 × 3, 0.99 × 2 and minority 0.10 × 2, 0.03 × 3; Mn4, majority 0.99 × 3, 0.98 × 2 and minority 0.10, 0.09, 0.03 × 3. Other sites are left out.", "The electrons with a U may settle in several states, and this is the lowest that a search found in this cell.", "The band gap runs from the top of the valence bands at Γ in the minority spin to the bottom of the conduction bands at the zone-boundary point k = (1, 0, −0.5) in the other. The least direct gap within one spin lies at the zone-boundary point k = (0, 0, 0.5). Here k is in the reciprocal axes of the conventional cell."]}, "run_times": {"relaxation_and_ground_state": ["The learned potential PET-OMat, first guess at the structure, which DFT may not use (28 atoms): 9 s on 4 vCPUs (Intel Xeon).", "r²SCAN+U single point, 6 runs (28 atoms, spin-polarised): from 12 s (15 k-points, light settings) to 1.8 min (120 k-points) on 4 vCPUs, summing to 4.0 min.", "r²SCAN+U single point, 87 runs (spin-polarised): from 10 s (28 atoms, 75 k-points, light settings) to 58 s (56 atoms, 36 k-points, light settings) on 16 vCPUs (AMD EPYC), summing to 44 min.", "r²SCAN+U search for the lowest filling of the orbitals, 2 runs (28 atoms, 9 k-points, spin-polarised, light settings): 13 to 38 s each on 4 vCPUs (AMD EPYC).", "r²SCAN+U relaxation, 3 runs (spin-polarised, 6 steps): from 30 s (28 atoms, 36 k-points) to 62 s (56 atoms, 16 k-points) on 16 vCPUs, summing to 2.5 min.", "r²SCAN+U single point with band energies, 2 runs (28 atoms, 120 k-points, spin-polarised): 4 s (bands at 35 k-points) and 4 s (bands at 85 k-points) on one H100 GPU.", "Together these used 13 vCPU-hours and 8 s of an H100."]}}